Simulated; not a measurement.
{"conductor": "NiSi (MnP type)", "space_group": "Pnma (62)", "shape": "a free-standing wire along [100]", "atoms_in_the_bare_cut's_repeat": "Ni7Si7", "nominal_diameter_nm_at_r²SCAN's_lattice": 0.64, "series": ["The wires of NiSi (MnP type) along [100]"], "about": "The ballistic conductance counts the channels that are open along the current, with the atoms at rest. It's the most that this perfect periodic structure could pass, with ideal contacts, and isn't a resistivity: a real line conducts far less once it's longer than a mean free path, and roughness can scatter its surface's states most.", "method": "Plane-wave PAW DFT in VASP, in r²SCAN, PBEsol and RPBE, at 450 eV, with the datasets Si and Ni, about 11 Å of vacuum and no dipole correction. The structure is r²SCAN's, and in PBEsol and RPBE it's scaled evenly to that method's own bulk volume, without being relaxed again. The self-consistent run, which gives the work function, has a Gaussian smearing of 0.06 eV, and k-points that span 60 Å or more. In its fixed potential we took the bands and their slopes at 39 k-points in r²SCAN, on a mesh that is 3 times as fine near the Fermi level. Our own script then continued each level linearly across its cell of that mesh, found the chemical potential at 300 K, and averaged the number of open channels over the electrons' energies. The bulk's values are calculated likewise, along the same direction. The nominal diameter and cross-section are those of a cylinder that holds the conductor's atoms at the bulk's mean volume for an atom. The excess energy is at 0 K, over as much of the bulk crystal as its atoms make. 1 fΩ m² is 10⁻¹⁵ Ω m², and one quantum is 77.5 µS.", "structure_found_by": "Of the round cuts of about this diameter through the crystal, we took the one that breaks the fewest bonds for its girth and keeps near the formula, by a count of bonds and not by DFT. It keeps r²SCAN's bulk lattice along its axis, in the shortest repeat. PBEsol relaxed all its atoms, both as cut and from a shaken start with no symmetry. The shaken one ended no lower, to within 6 meV, so r²SCAN then relaxed the other. Longer repeats and other packings weren't searched, so it needn't be the lowest form, and a real wire might reconstruct or break up. r²SCAN's relaxation has 0.1 eV of smearing, and k-points that span 40 Å or more. With those it also tried a start with parallel moments and one with mixed signs. No moment of 0.1 μB stayed that lowers the cell by 3 meV. r²SCAN's final run at that structure had no spin and a conductance along [100] of 0.482 per fΩ m². Another start ended 12 meV lower, with a largest moment of 0.14 μB and a conductance along [100] of 0.317 per fΩ m². On k-points that span 150 Å, a new start gained 9.6 meV at best. We then relaxed it once more, from that other start, with those k-points and the final run's smearing, and with each stage taking the last one's density. It then lay 10 meV below the first of those two states. The results are all at this last structure, where the other methods start from its moments, and take a start from larger ones only if it ends over 3 meV lower. Another magnetic order may be lower still.", "tests": "Our sums gave free electrons' exact conductance within 1% in one, two and three dimensions, but they can miscount at a node or a small gap, usually upwards, unless the mesh there is very fine. Several metals' bulk conductances are within about 1% of those that a second code, our DFT code, gave by another method, and CoSi's and CuAl2's within 3%. A finer mesh moved most tested bulks' by at most about 1%. In six wires, of Cu, Ru, Mo, NiAl, CoSi and NbAs, a cutoff of 600 eV, 5 Å more vacuum or denser k-points in the self-consistent run moved r²SCAN's conductance by at most 1.3%, its excess energy by 0.2% and its work function by 0.09 eV (2%). Two other settings matter more. ", "lab_check": "The conductance hasn't been checked against measurements. The work functions missed our check, on 24 clean faces of ten elements, in films of 1.5 nm or more, against Derry, Kern and Worth's recommended values (as arXiv:1902.07811 quotes them). On average r²SCAN's were 0.28 eV (5.9%) off, PBEsol's 0.20 eV (4.2%) and RPBE's 0.41 eV (8.7%), mostly too low, where our mark was 5%. Their changes between faces were 38 to 43% off, against a mark of 35%, though about 89% had the right sign.", "doubts": ["Some of these results are doubtful; see the notes after them."], "results": {"r²SCAN": {"ballistic_conductance_along": {"[100]": {"in_quanta_of_2e2_over_h": 1.3, "per_area_of_the_cross_section_per_fOhm_m2": 0.31, "the_bulk's_per_fOhm_m2": 0.647, "over_the_bulk's": 0.478, "quanta_with_the_chemical_potential_shifted_by_eV": {"-0.2": 1.44, "-0.1": 1.69, "+0.1": 1.05, "+0.2": 1.0}, "percent_in_the_up_spin": 43, "conductivity_over_the_bulk's_if_all_states_had_one_lifetime": 0.188}}, "density_of_states_at_the_chemical_potential_per_eV_and_atom_of_the_conductor": 0.554, "the_bulk's_density_of_states": 0.248, "work_function_eV": 4.72, "excess_energy_eV_per_atom": 0.899, "excess_energy_per_nominal_surface_J_m2": 1.95, "moments_in_the_atoms'_spheres_muB": {"least": 0.0, "most": 0.14, "sum": 0.56}}, "PBEsol": {"lengths_scaled_by": 0.9976, "ballistic_conductance_along": {"[100]": {"in_quanta_of_2e2_over_h": 1.96, "per_area_of_the_cross_section_per_fOhm_m2": 0.469, "the_bulk's_per_fOhm_m2": 0.654, "over_the_bulk's": 0.716, "quanta_with_the_chemical_potential_shifted_by_eV": {"-0.2": 1.23, "-0.1": 1.27, "+0.1": 1.05, "+0.2": 1.0}, "conductivity_over_the_bulk's_if_all_states_had_one_lifetime": 0.19}}, "density_of_states_at_the_chemical_potential_per_eV_and_atom_of_the_conductor": 0.974, "the_bulk's_density_of_states": 0.258, "work_function_eV": 4.74, "excess_energy_eV_per_atom": 0.954, "excess_energy_per_nominal_surface_J_m2": 2.08, "moments_in_the_atoms'_spheres_muB": "none"}, "RPBE": {"lengths_scaled_by": 1.0158, "ballistic_conductance_along": {"[100]": {"in_quanta_of_2e2_over_h": 1.72, "per_area_of_the_cross_section_per_fOhm_m2": 0.397, "the_bulk's_per_fOhm_m2": 0.637, "over_the_bulk's": 0.623, "quanta_with_the_chemical_potential_shifted_by_eV": {"-0.2": 1.31, "-0.1": 1.39, "+0.1": 1.06, "+0.2": 1.0}, "percent_in_the_up_spin": 46, "conductivity_over_the_bulk's_if_all_states_had_one_lifetime": 0.194}}, "density_of_states_at_the_chemical_potential_per_eV_and_atom_of_the_conductor": 0.872, "the_bulk's_density_of_states": 0.276, "work_function_eV": 4.57, "excess_energy_eV_per_atom": 0.728, "excess_energy_per_nominal_surface_J_m2": 1.53, "moments_in_the_atoms'_spheres_muB": {"least": 0.0, "most": 0.07, "sum": 0.3}}}, "agreement_on_the_conductance_per_area": {"[100]": {"range_across_methods_as_percent_of_their_mean": 41, "it_is": "below the bulk's in every method"}}, "inside_the_wire": {"about": "In r²SCAN. The shares of the conductance along [100] weigh each state by its projections on the atoms' spheres, which favour d orbitals.", "a_bond_joins_atoms_of_the_ideal_cut_within_A": 2.72, "percent_of_the_bulk's_bonds_lost": 33, "mean_change_in_a_bond's_length_percent": -0.8, "widest_distance_across_between_nuclei_A": 5.3, "percent_of_atoms_that_lost_a_bond": 93, "percent_of_the_conductance_on_those": 98}, "structure_in_r²SCAN": {"repeat_A": [[5.1166, 0.0, 0.0]], "currents'_directions": {"[100]": [1.0, 0.0, 0.0]}, "atoms_A": [["Si", 1.304, 4.852, 6.715], ["Ni", 2.506, 2.852, 7.754], ["Si", 3.442, 4.608, 8.824], ["Ni", 0.022, 3.309, 7.936], ["Ni", 2.552, 6.35, 7.726], ["Si", 3.938, 2.522, 6.078], ["Ni", 2.605, 4.078, 5.082], ["Ni", -0.05, 5.982, 8.047], ["Si", 3.937, 5.656, 6.075], ["Ni", 0.032, 4.101, 5.012], ["Si", 1.55, 3.241, 9.731], ["Ni", -0.012, 4.608, 10.255], ["Si", 1.559, 5.985, 9.694], ["Si", 1.242, 2.404, 5.946]], "their_moments_muB": [0.01, 0.03, 0.0, 0.03, 0.07, 0.02, 0.14, 0.06, 0.02, 0.13, 0.01, 0.03, 0.0, 0.01]}, "notes_on_the_results": {"doubts": ["An atom moved by 1.5 Å from the ideal cut, so this has partly rebuilt itself, and may no longer have the named faces or the crystal's packing.", "It has moments in r²SCAN, unlike the bulk in these runs. r²SCAN tends to overestimate a metal's moments, so they may be too large or spurious.", "The methods differ by over half on the largest moment, which is part of their spread.", "In r²SCAN two starts ended in different states of the spins, and this is the lowest that we found."]}, "run_times": ["r²SCAN relaxation of a bulk crystal, in VASP, 2 runs (8 atoms): 88 to 351 s each on 16 vCPUs (AMD EPYC).", "r²SCAN bands of a bulk crystal, in VASP (8 atoms): 718 s on 32 vCPUs (AMD EPYC).", "PBEsol relaxation of a bulk crystal, in VASP, which ended unfinished (8 atoms): 273 s on 16 vCPUs (AMD EPYC).", "PBEsol relaxation of a bulk crystal, in VASP (8 atoms): 122 s on 16 vCPUs (AMD EPYC).", "PBEsol bands of a bulk crystal, in VASP (8 atoms): 364 s on 32 vCPUs (AMD EPYC).", "RPBE relaxation of a bulk crystal, in VASP, which ended unfinished (8 atoms): 314 s on 16 vCPUs (AMD EPYC).", "RPBE relaxation of a bulk crystal, in VASP (8 atoms): 87 s on 16 vCPUs (AMD EPYC).", "RPBE bands of a bulk crystal, in VASP (8 atoms): 421 s on 32 vCPUs (AMD EPYC).", "PBEsol relaxation of a wire, in VASP, which ended unfinished, 2 runs (14 atoms): 359 to 405 s each on 32 vCPUs (AMD EPYC).", "PBEsol relaxation of a wire, in VASP, 2 runs (14 atoms): 127 to 146 s each on 32 vCPUs (AMD EPYC).", "r²SCAN relaxation of a wire, in VASP (14 atoms): 140 s on 32 vCPUs (AMD EPYC).", "r²SCAN single point of a wire, in VASP, 7 runs (14 atoms): 152 to 989 s each on 32 vCPUs (AMD EPYC, Intel Xeon).", "r²SCAN bands of a wire, in VASP, 2 runs (14 atoms): 391 to 987 s each on 32 vCPUs (AMD EPYC, Intel Xeon).", "r²SCAN single point of a bulk crystal, in VASP (8 atoms): 343 s on 16 vCPUs (AMD EPYC).", "PBEsol bands of a wire, in VASP, 2 runs (14 atoms): 294 to 701 s each on 32 vCPUs (AMD EPYC).", "PBEsol single point of a bulk crystal, in VASP (8 atoms): 114 s on 16 vCPUs (AMD EPYC).", "RPBE bands of a wire, in VASP, 2 runs (14 atoms): 217 to 389 s each on 32 vCPUs (AMD EPYC, Intel Xeon).", "RPBE single point of a bulk crystal, in VASP (8 atoms): 153 s on 16 vCPUs (AMD EPYC).", "r²SCAN relaxation and then bands of a wire, in VASP (14 atoms): 1,648 s on 32 vCPUs (AMD EPYC).", "PBEsol single point of a wire, in VASP (14 atoms): 118 s on 32 vCPUs (AMD EPYC).", "RPBE single point of a wire, in VASP (14 atoms): 121 s on 32 vCPUs (AMD EPYC)."]}